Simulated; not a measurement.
{"series": "A free film of HfO2, 6 layers of cations thick, with 4 in each, at its crystal's own lattice, doped with 1 × (1 La for Hf and 1 interstitial H) in the cell", "what_changes": "the phase and its face", "about": "These values are gathered from the members' own records, and the series may have further members that aren't given here. A pair of members is compared in the methods that have both. The methods disagree on it if two put it in opposite orders, each by more than any stated margin, and it's otherwise too close to tell if one is within that margin. Signs are counted likewise. A percentage is null where the mean size is within the margin. Agreement between methods doesn't show that they're right.", "quantities": [{"quantity": "the segregation energy from the middle to the top layer, in eV for each atom of the first-named dopant", "methods_and_checks": ["Single points, in VASP unless another code is named, on r²SCAN+rVV10 structures that the learned potential PET-MAD searched, at 0 K with static nuclei. One-shot HSE06 is HSE06's energy and levels on r²SCAN+rVV10's orbitals, without self-consistency. Each member is in the lowest form that was found to keep its phase and its dopants' depth, and their sites in those needn't be alike. r²SCAN+rVV10's segregation energies, against 4 estimated from annealed surfaces (Y in ZrO2 and Al2O3, Ca in MgO and Mg in Al2O3): 143% off on average (our mark is 50%), and 3 are too large in size; 4 of 4 have the right sign. This missed our marks. Their trends across dopants, and the solution energies, are unchecked. A search with twice the effort, from another seed, found a lower form, by over 0.05 eV a cell, in 3 of 35 of the dopants' depths that keep their phase. The largest gain was 1.05 eV a cell, or 70% of their mean solution energy."], "members": [{"member": "antipolar orthorhombic (Pbca), (001)", "note": "Its record lists doubts. With the dopants in the second layer, the H has ended at the top face, so the values there include its own segregation. With the dopants in the middle, the bonds of a face's layer change by 0.33 Å, though the film passes our mark, so the values that count from it include that rearrangement. Both faces are grooved, as each outer plane has only half of its cations, in ridges. The layers here are equal groups of cations in order of height, so the top one is the ridge and half of the plane under it, and the second has the rest of that plane and half of the next. The middle has that one's other half, so a dopant there can lie as near a face as one in the second layer. Depths count from halfway up the ridge.", "r²SCAN+rVV10": -2.792, "r²SCAN": -2.802, "PBEsol": -2.464, "LDA": -2.344, "one-shot HSE06": -2.678}, {"member": "monoclinic (P2₁/c), (-111)", "r²SCAN+rVV10": -2.943, "r²SCAN": -2.95, "PBEsol": -2.661, "LDA": -2.7, "one-shot HSE06": -2.975}, {"member": "monoclinic (P2₁/c), (001)", "note": "Its record lists doubts.", "r²SCAN+rVV10": -3.532, "r²SCAN": -3.442, "PBEsol": -3.265, "LDA": -3.477, "one-shot HSE06": -3.329}, {"member": "monoclinic (P2₁/c), (111)", "r²SCAN+rVV10": -2.933, "r²SCAN": -2.929, "PBEsol": -2.622, "LDA": -2.677, "one-shot HSE06": -2.94}, {"member": "polar orthorhombic (Pca2₁), (001), with 2 × (OH⁻ added on the polarisation's positive face and H⁺ added on its negative one)", "note": "Its record lists doubts. With the dopants in the middle, the bonds of a face's layer change by 0.60 Å, though the film passes our mark, so the values that count from it include that rearrangement. Its top is the polarisation's negative face.", "r²SCAN+rVV10": -2.388, "r²SCAN": -2.296, "PBEsol": -1.946, "LDA": -1.991, "one-shot HSE06": -2.273}, {"member": "polar orthorhombic (Pca2₁), (010)", "note": "Its record lists doubts.", "r²SCAN+rVV10": -2.139, "r²SCAN": -2.087, "PBEsol": -1.754, "LDA": -1.804, "one-shot HSE06": -2.052}, {"member": "polar orthorhombic (Pca2₁), (100)", "note": "Its record lists doubts. With the dopants in the second layer, the H has ended at the top face, so the values there include its own segregation.", "r²SCAN+rVV10": -2.915, "r²SCAN": -2.811, "PBEsol": -2.568, "LDA": -2.673, "one-shot HSE06": -2.697}, {"member": "polar orthorhombic (Pca2₁), (111), with 1 × (OH⁻ added on the polarisation's positive face and H⁺ added on its negative one)", "note": "Its record lists doubts. Its top is the polarisation's negative face.", "r²SCAN+rVV10": -2.459, "r²SCAN": -2.419, "PBEsol": -2.171, "LDA": -2.211, "one-shot HSE06": -2.408}, {"member": "tetragonal (P4₂/nmc), (101)", "note": "Its record lists doubts.", "r²SCAN+rVV10": -2.947, "r²SCAN": -2.832, "PBEsol": -2.714, "LDA": -2.985, "one-shot HSE06": -2.861}], "agreement": {"margin": 0.03, "all methods": {"on_each_member's_sign": {"agree": 9, "disagree": 0}, "on_each_pair's_order": {"agree": 28, "disagree": 2, "too_close_to_tell": 6}}, "r²SCAN against r²SCAN+rVV10": {"on_each_member's_sign": {"agree": 9, "disagree": 0}, "on_each_pair's_order": {"agree": 28, "disagree": 0, "too_close_to_tell": 8}, "mean_difference": 0.0533, "mean_absolute_difference_as_percent_of_the_mean_size": 2.1, "mean_absolute_difference_in_changes_between_members_as_percent_of_their_mean_size": 12.7}, "PBEsol against r²SCAN+rVV10": {"on_each_member's_sign": {"agree": 9, "disagree": 0}, "on_each_pair's_order": {"agree": 31, "disagree": 0, "too_close_to_tell": 5}, "mean_difference": 0.32, "mean_absolute_difference_as_percent_of_the_mean_size": 11.5, "mean_absolute_difference_in_changes_between_members_as_percent_of_their_mean_size": 16.3}, "LDA against r²SCAN+rVV10": {"on_each_member's_sign": {"agree": 9, "disagree": 0}, "on_each_pair's_order": {"agree": 31, "disagree": 0, "too_close_to_tell": 5}, "mean_difference": 0.243, "mean_absolute_difference_as_percent_of_the_mean_size": 9.0, "mean_absolute_difference_in_changes_between_members_as_percent_of_their_mean_size": 37.9}, "one-shot HSE06 against r²SCAN+rVV10": {"on_each_member's_sign": {"agree": 9, "disagree": 0}, "on_each_pair's_order": {"agree": 30, "disagree": 0, "too_close_to_tell": 6}, "mean_difference": 0.0928, "mean_absolute_difference_as_percent_of_the_mean_size": 3.6, "mean_absolute_difference_in_changes_between_members_as_percent_of_their_mean_size": 21.4}}}, {"quantity": "the segregation energy from the middle to the second layer, in eV for each atom of the first-named dopant", "methods_and_checks": ["Single points, in VASP unless another code is named, on r²SCAN+rVV10 structures that the learned potential PET-MAD searched, at 0 K with static nuclei. One-shot HSE06 is HSE06's energy and levels on r²SCAN+rVV10's orbitals, without self-consistency. Each member is in the lowest form that was found to keep its phase and its dopants' depth, and their sites in those needn't be alike. r²SCAN+rVV10's segregation energies, against 4 estimated from annealed surfaces (Y in ZrO2 and Al2O3, Ca in MgO and Mg in Al2O3): 143% off on average (our mark is 50%), and 3 are too large in size; 4 of 4 have the right sign. This missed our marks. Their trends across dopants, and the solution energies, are unchecked. A search with twice the effort, from another seed, found a lower form, by over 0.05 eV a cell, in 3 of 35 of the dopants' depths that keep their phase. The largest gain was 1.05 eV a cell, or 70% of their mean solution energy."], "members": [{"member": "antipolar orthorhombic (Pbca), (001)", "note": "Its record lists doubts. With the dopants in the second layer, the H has ended at the top face, so the values there include its own segregation. With the dopants in the middle, the bonds of a face's layer change by 0.33 Å, though the film passes our mark, so the values that count from it include that rearrangement. Both faces are grooved, as each outer plane has only half of its cations, in ridges. The layers here are equal groups of cations in order of height, so the top one is the ridge and half of the plane under it, and the second has the rest of that plane and half of the next. The middle has that one's other half, so a dopant there can lie as near a face as one in the second layer. Depths count from halfway up the ridge.", "r²SCAN+rVV10": -1.103, "r²SCAN": -1.114, "PBEsol": -0.914, "LDA": -0.789, "one-shot HSE06": -1.047}, {"member": "monoclinic (P2₁/c), (-111)", "r²SCAN+rVV10": -0.09, "r²SCAN": -0.098, "PBEsol": -0.085, "LDA": -0.084, "one-shot HSE06": -0.111}, {"member": "monoclinic (P2₁/c), (001)", "note": "Its record lists doubts.", "r²SCAN+rVV10": -1.48, "r²SCAN": -1.409, "PBEsol": -1.512, "LDA": -1.675, "one-shot HSE06": -1.399}, {"member": "monoclinic (P2₁/c), (111)", "r²SCAN+rVV10": -1.037, "r²SCAN": -1.091, "PBEsol": -0.913, "LDA": -0.905, "one-shot HSE06": -1.135}, {"member": "polar orthorhombic (Pca2₁), (010)", "note": "Its record lists doubts.", "r²SCAN+rVV10": -0.6, "r²SCAN": -0.62, "PBEsol": -0.553, "LDA": -0.585, "one-shot HSE06": -0.728}, {"member": "polar orthorhombic (Pca2₁), (100)", "note": "Its record lists doubts. With the dopants in the second layer, the H has ended at the top face, so the values there include its own segregation.", "r²SCAN+rVV10": -0.447, "r²SCAN": -0.363, "PBEsol": -0.428, "LDA": -0.507, "one-shot HSE06": -0.263}, {"member": "tetragonal (P4₂/nmc), (101)", "note": "Its record lists doubts.", "r²SCAN+rVV10": -0.672, "r²SCAN": -0.667, "PBEsol": -0.739, "LDA": -0.888, "one-shot HSE06": -0.758}], "agreement": {"margin": 0.03, "all methods": {"on_each_member's_sign": {"agree": 7, "disagree": 0}, "on_each_pair's_order": {"agree": 17, "disagree": 2, "too_close_to_tell": 2}}, "r²SCAN against r²SCAN+rVV10": {"on_each_member's_sign": {"agree": 7, "disagree": 0}, "on_each_pair's_order": {"agree": 20, "disagree": 0, "too_close_to_tell": 1}, "mean_difference": 0.00957, "mean_absolute_difference_as_percent_of_the_mean_size": 4.7, "mean_absolute_difference_in_changes_between_members_as_percent_of_their_mean_size": 10.3}, "PBEsol against r²SCAN+rVV10": {"on_each_member's_sign": {"agree": 7, "disagree": 0}, "on_each_pair's_order": {"agree": 20, "disagree": 0, "too_close_to_tell": 1}, "mean_difference": 0.0407, "mean_absolute_difference_as_percent_of_the_mean_size": 8.9, "mean_absolute_difference_in_changes_between_members_as_percent_of_their_mean_size": 19.0}, "LDA against r²SCAN+rVV10": {"on_each_member's_sign": {"agree": 7, "disagree": 0}, "on_each_pair's_order": {"agree": 18, "disagree": 2, "too_close_to_tell": 1}, "mean_difference": -0.000571, "mean_absolute_difference_as_percent_of_the_mean_size": 17.3, "mean_absolute_difference_in_changes_between_members_as_percent_of_their_mean_size": 39.2}, "one-shot HSE06 against r²SCAN+rVV10": {"on_each_member's_sign": {"agree": 7, "disagree": 0}, "on_each_pair's_order": {"agree": 19, "disagree": 1, "too_close_to_tell": 1}, "mean_difference": -0.00171, "mean_absolute_difference_as_percent_of_the_mean_size": 12.0, "mean_absolute_difference_in_changes_between_members_as_percent_of_their_mean_size": 24.3}}}, {"quantity": "the segregation energy from the second to the top layer, in eV for each atom of the first-named dopant", "methods_and_checks": ["Single points, in VASP unless another code is named, on r²SCAN+rVV10 structures that the learned potential PET-MAD searched, at 0 K with static nuclei. One-shot HSE06 is HSE06's energy and levels on r²SCAN+rVV10's orbitals, without self-consistency. Each member is in the lowest form that was found to keep its phase and its dopants' depth, and their sites in those needn't be alike. r²SCAN+rVV10's segregation energies, against 4 estimated from annealed surfaces (Y in ZrO2 and Al2O3, Ca in MgO and Mg in Al2O3): 143% off on average (our mark is 50%), and 3 are too large in size; 4 of 4 have the right sign. This missed our marks. Their trends across dopants, and the solution energies, are unchecked. A search with twice the effort, from another seed, found a lower form, by over 0.05 eV a cell, in 3 of 35 of the dopants' depths that keep their phase. The largest gain was 1.05 eV a cell, or 70% of their mean solution energy."], "members": [{"member": "antipolar orthorhombic (Pbca), (001)", "note": "Its record lists doubts. With the dopants in the second layer, the H has ended at the top face, so the values there include its own segregation. With the dopants in the middle, the bonds of a face's layer change by 0.33 Å, though the film passes our mark, so the values that count from it include that rearrangement. Both faces are grooved, as each outer plane has only half of its cations, in ridges. The layers here are equal groups of cations in order of height, so the top one is the ridge and half of the plane under it, and the second has the rest of that plane and half of the next. The middle has that one's other half, so a dopant there can lie as near a face as one in the second layer. Depths count from halfway up the ridge.", "r²SCAN+rVV10": -1.689, "r²SCAN": -1.689, "PBEsol": -1.55, "LDA": -1.555, "one-shot HSE06": -1.631}, {"member": "monoclinic (P2₁/c), (-111)", "r²SCAN+rVV10": -2.854, "r²SCAN": -2.853, "PBEsol": -2.576, "LDA": -2.616, "one-shot HSE06": -2.863}, {"member": "monoclinic (P2₁/c), (001)", "note": "Its record lists doubts.", "r²SCAN+rVV10": -2.052, "r²SCAN": -2.033, "PBEsol": -1.753, "LDA": -1.803, "one-shot HSE06": -1.93}, {"member": "monoclinic (P2₁/c), (111)", "r²SCAN+rVV10": -1.895, "r²SCAN": -1.838, "PBEsol": -1.709, "LDA": -1.772, "one-shot HSE06": -1.805}, {"member": "polar orthorhombic (Pca2₁), (010)", "note": "Its record lists doubts.", "r²SCAN+rVV10": -1.539, "r²SCAN": -1.467, "PBEsol": -1.201, "LDA": -1.219, "one-shot HSE06": -1.324}, {"member": "polar orthorhombic (Pca2₁), (100)", "note": "Its record lists doubts. With the dopants in the second layer, the H has ended at the top face, so the values there include its own segregation.", "r²SCAN+rVV10": -2.468, "r²SCAN": -2.448, "PBEsol": -2.14, "LDA": -2.166, "one-shot HSE06": -2.435}, {"member": "tetragonal (P4₂/nmc), (101)", "note": "Its record lists doubts.", "r²SCAN+rVV10": -2.274, "r²SCAN": -2.165, "PBEsol": -1.974, "LDA": -2.097, "one-shot HSE06": -2.103}], "agreement": {"margin": 0.03, "all methods": {"on_each_member's_sign": {"agree": 7, "disagree": 0}, "on_each_pair's_order": {"agree": 21, "disagree": 0}}, "r²SCAN against r²SCAN+rVV10": {"on_each_member's_sign": {"agree": 7, "disagree": 0}, "on_each_pair's_order": {"agree": 21, "disagree": 0}, "mean_difference": 0.0397, "mean_absolute_difference_as_percent_of_the_mean_size": 1.9, "mean_absolute_difference_in_changes_between_members_as_percent_of_their_mean_size": 8.6}, "PBEsol against r²SCAN+rVV10": {"on_each_member's_sign": {"agree": 7, "disagree": 0}, "on_each_pair's_order": {"agree": 21, "disagree": 0}, "mean_difference": 0.267, "mean_absolute_difference_as_percent_of_the_mean_size": 12.6, "mean_absolute_difference_in_changes_between_members_as_percent_of_their_mean_size": 15.4}, "LDA against r²SCAN+rVV10": {"on_each_member's_sign": {"agree": 7, "disagree": 0}, "on_each_pair's_order": {"agree": 21, "disagree": 0}, "mean_difference": 0.22, "mean_absolute_difference_as_percent_of_the_mean_size": 10.4, "mean_absolute_difference_in_changes_between_members_as_percent_of_their_mean_size": 17.0}, "one-shot HSE06 against r²SCAN+rVV10": {"on_each_member's_sign": {"agree": 7, "disagree": 0}, "on_each_pair's_order": {"agree": 21, "disagree": 0}, "mean_difference": 0.0971, "mean_absolute_difference_as_percent_of_the_mean_size": 4.7, "mean_absolute_difference_in_changes_between_members_as_percent_of_their_mean_size": 17.2}}}, {"quantity": "the solution energy in the middle, against the dopants' and the host's own compounds and free H2O at 0 K, in eV for each atom of the first-named dopant", "methods_and_checks": ["Single points, in VASP unless another code is named, on r²SCAN+rVV10 structures that the learned potential PET-MAD searched, at 0 K with static nuclei. One-shot HSE06 is HSE06's energy and levels on r²SCAN+rVV10's orbitals, without self-consistency. Each member is in the lowest form that was found to keep its phase and its dopants' depth, and their sites in those needn't be alike. r²SCAN+rVV10's segregation energies, against 4 estimated from annealed surfaces (Y in ZrO2 and Al2O3, Ca in MgO and Mg in Al2O3): 143% off on average (our mark is 50%), and 3 are too large in size; 4 of 4 have the right sign. This missed our marks. Their trends across dopants, and the solution energies, are unchecked. A search with twice the effort, from another seed, found a lower form, by over 0.05 eV a cell, in 3 of 35 of the dopants' depths that keep their phase. The largest gain was 1.05 eV a cell, or 70% of their mean solution energy."], "members": [{"member": "antipolar orthorhombic (Pbca), (001)", "note": "Its record lists doubts. With the dopants in the second layer, the H has ended at the top face, so the values there include its own segregation. With the dopants in the middle, the bonds of a face's layer change by 0.33 Å, though the film passes our mark, so the values that count from it include that rearrangement. Both faces are grooved, as each outer plane has only half of its cations, in ridges. The layers here are equal groups of cations in order of height, so the top one is the ridge and half of the plane under it, and the second has the rest of that plane and half of the next. The middle has that one's other half, so a dopant there can lie as near a face as one in the second layer. Depths count from halfway up the ridge.", "r²SCAN+rVV10": 0.393, "r²SCAN": 0.503, "PBEsol": 0.346, "LDA": -0.038, "one-shot HSE06": 0.504}, {"member": "monoclinic (P2₁/c), (-111)", "r²SCAN+rVV10": 0.984, "r²SCAN": 1.089, "PBEsol": 0.896, "LDA": 0.63, "one-shot HSE06": 1.153}, {"member": "monoclinic (P2₁/c), (001)", "note": "Its record lists doubts.", "r²SCAN+rVV10": 0.948, "r²SCAN": 0.997, "PBEsol": 0.932, "LDA": 0.754, "one-shot HSE06": 0.981}, {"member": "monoclinic (P2₁/c), (111)", "r²SCAN+rVV10": 0.927, "r²SCAN": 1.022, "PBEsol": 0.853, "LDA": 0.619, "one-shot HSE06": 1.079}, {"member": "polar orthorhombic (Pca2₁), (001), with 2 × (OH⁻ added on the polarisation's positive face and H⁺ added on its negative one)", "note": "Its record lists doubts. With the dopants in the middle, the bonds of a face's layer change by 0.60 Å, though the film passes our mark, so the values that count from it include that rearrangement. Its top is the polarisation's negative face.", "r²SCAN+rVV10": -0.024, "r²SCAN": 0.02, "PBEsol": -0.19, "LDA": -0.527, "one-shot HSE06": 0.09}, {"member": "polar orthorhombic (Pca2₁), (010)", "note": "Its record lists doubts.", "r²SCAN+rVV10": -0.378, "r²SCAN": -0.267, "PBEsol": -0.382, "LDA": -0.672, "one-shot HSE06": -0.109}, {"member": "polar orthorhombic (Pca2₁), (100)", "note": "Its record lists doubts. With the dopants in the second layer, the H has ended at the top face, so the values there include its own segregation.", "r²SCAN+rVV10": 0.67, "r²SCAN": 0.698, "PBEsol": 0.559, "LDA": 0.297, "one-shot HSE06": 0.682}, {"member": "polar orthorhombic (Pca2₁), (111), with 1 × (OH⁻ added on the polarisation's positive face and H⁺ added on its negative one)", "note": "Its record lists doubts. Its top is the polarisation's negative face.", "r²SCAN+rVV10": 0.565, "r²SCAN": 0.632, "PBEsol": 0.469, "LDA": 0.187, "one-shot HSE06": 0.664}, {"member": "tetragonal (P4₂/nmc), (101)", "note": "Its record lists doubts.", "r²SCAN+rVV10": 0.443, "r²SCAN": 0.417, "PBEsol": 0.38, "LDA": 0.328, "one-shot HSE06": 0.483}], "agreement": {"margin": 0.03, "all methods": {"on_each_member's_sign": {"agree": 7, "disagree": 2}, "on_each_pair's_order": {"agree": 29, "disagree": 5, "too_close_to_tell": 2}}, "r²SCAN against r²SCAN+rVV10": {"on_each_member's_sign": {"agree": 8, "disagree": 0, "too_close_to_tell": 1}, "on_each_pair's_order": {"agree": 34, "disagree": 1, "too_close_to_tell": 1}, "mean_difference": 0.0648, "mean_absolute_difference_as_percent_of_the_mean_size": 11.9, "mean_absolute_difference_in_changes_between_members_as_percent_of_their_mean_size": 10.0}, "PBEsol against r²SCAN+rVV10": {"on_each_member's_sign": {"agree": 8, "disagree": 0, "too_close_to_tell": 1}, "on_each_pair's_order": {"agree": 34, "disagree": 1, "too_close_to_tell": 1}, "mean_difference": -0.0739, "mean_absolute_difference_as_percent_of_the_mean_size": 12.5, "mean_absolute_difference_in_changes_between_members_as_percent_of_their_mean_size": 10.9}, "LDA against r²SCAN+rVV10": {"on_each_member's_sign": {"agree": 7, "disagree": 1, "too_close_to_tell": 1}, "on_each_pair's_order": {"agree": 31, "disagree": 3, "too_close_to_tell": 2}, "mean_difference": -0.328, "mean_absolute_difference_as_percent_of_the_mean_size": 55.3, "mean_absolute_difference_in_changes_between_members_as_percent_of_their_mean_size": 25.8}, "one-shot HSE06 against r²SCAN+rVV10": {"on_each_member's_sign": {"agree": 8, "disagree": 0, "too_close_to_tell": 1}, "on_each_pair's_order": {"agree": 33, "disagree": 0, "too_close_to_tell": 3}, "mean_difference": 0.111, "mean_absolute_difference_as_percent_of_the_mean_size": 18.7, "mean_absolute_difference_in_changes_between_members_as_percent_of_their_mean_size": 17.3}}}, {"quantity": "the solution energy in the top layer, against the dopants' and the host's own compounds and free H2O at 0 K, in eV for each atom of the first-named dopant", "methods_and_checks": ["Single points, in VASP unless another code is named, on r²SCAN+rVV10 structures that the learned potential PET-MAD searched, at 0 K with static nuclei. One-shot HSE06 is HSE06's energy and levels on r²SCAN+rVV10's orbitals, without self-consistency. Each member is in the lowest form that was found to keep its phase and its dopants' depth, and their sites in those needn't be alike. r²SCAN+rVV10's segregation energies, against 4 estimated from annealed surfaces (Y in ZrO2 and Al2O3, Ca in MgO and Mg in Al2O3): 143% off on average (our mark is 50%), and 3 are too large in size; 4 of 4 have the right sign. This missed our marks. Their trends across dopants, and the solution energies, are unchecked. A search with twice the effort, from another seed, found a lower form, by over 0.05 eV a cell, in 3 of 35 of the dopants' depths that keep their phase. The largest gain was 1.05 eV a cell, or 70% of their mean solution energy."], "members": [{"member": "antipolar orthorhombic (Pbca), (001)", "note": "Its record lists doubts. With the dopants in the second layer, the H has ended at the top face, so the values there include its own segregation. With the dopants in the middle, the bonds of a face's layer change by 0.33 Å, though the film passes our mark, so the values that count from it include that rearrangement. Both faces are grooved, as each outer plane has only half of its cations, in ridges. The layers here are equal groups of cations in order of height, so the top one is the ridge and half of the plane under it, and the second has the rest of that plane and half of the next. The middle has that one's other half, so a dopant there can lie as near a face as one in the second layer. Depths count from halfway up the ridge.", "r²SCAN+rVV10": -2.399, "r²SCAN": -2.3, "PBEsol": -2.117, "LDA": -2.381, "one-shot HSE06": -2.174}, {"member": "monoclinic (P2₁/c), (-111)", "r²SCAN+rVV10": -1.959, "r²SCAN": -1.861, "PBEsol": -1.766, "LDA": -2.07, "one-shot HSE06": -1.822}, {"member": "monoclinic (P2₁/c), (001)", "note": "Its record lists doubts.", "r²SCAN+rVV10": -2.584, "r²SCAN": -2.445, "PBEsol": -2.334, "LDA": -2.723, "one-shot HSE06": -2.348}, {"member": "monoclinic (P2₁/c), (111)", "r²SCAN+rVV10": -2.005, "r²SCAN": -1.907, "PBEsol": -1.769, "LDA": -2.058, "one-shot HSE06": -1.861}, {"member": "polar orthorhombic (Pca2₁), (001), with 2 × (OH⁻ added on the polarisation's positive face and H⁺ added on its negative one)", "note": "Its record lists doubts. With the dopants in the middle, the bonds of a face's layer change by 0.60 Å, though the film passes our mark, so the values that count from it include that rearrangement. Its top is the polarisation's negative face.", "r²SCAN+rVV10": -2.412, "r²SCAN": -2.276, "PBEsol": -2.136, "LDA": -2.518, "one-shot HSE06": -2.183}, {"member": "polar orthorhombic (Pca2₁), (010)", "note": "Its record lists doubts.", "r²SCAN+rVV10": -2.517, "r²SCAN": -2.354, "PBEsol": -2.136, "LDA": -2.475, "one-shot HSE06": -2.161}, {"member": "polar orthorhombic (Pca2₁), (100)", "note": "Its record lists doubts. With the dopants in the second layer, the H has ended at the top face, so the values there include its own segregation.", "r²SCAN+rVV10": -2.245, "r²SCAN": -2.113, "PBEsol": -2.009, "LDA": -2.376, "one-shot HSE06": -2.015}, {"member": "polar orthorhombic (Pca2₁), (111), with 1 × (OH⁻ added on the polarisation's positive face and H⁺ added on its negative one)", "note": "Its record lists doubts. Its top is the polarisation's negative face.", "r²SCAN+rVV10": -1.893, "r²SCAN": -1.787, "PBEsol": -1.702, "LDA": -2.024, "one-shot HSE06": -1.744}, {"member": "tetragonal (P4₂/nmc), (101)", "note": "Its record lists doubts.", "r²SCAN+rVV10": -2.503, "r²SCAN": -2.415, "PBEsol": -2.334, "LDA": -2.657, "one-shot HSE06": -2.378}], "agreement": {"margin": 0.03, "all methods": {"on_each_member's_sign": {"agree": 9, "disagree": 0}, "on_each_pair's_order": {"agree": 29, "disagree": 1, "too_close_to_tell": 6}}, "r²SCAN against r²SCAN+rVV10": {"on_each_member's_sign": {"agree": 9, "disagree": 0}, "on_each_pair's_order": {"agree": 33, "disagree": 0, "too_close_to_tell": 3}, "mean_difference": 0.118, "mean_absolute_difference_as_percent_of_the_mean_size": 5.2, "mean_absolute_difference_in_changes_between_members_as_percent_of_their_mean_size": 9.5}, "PBEsol against r²SCAN+rVV10": {"on_each_member's_sign": {"agree": 9, "disagree": 0}, "on_each_pair's_order": {"agree": 30, "disagree": 0, "too_close_to_tell": 6}, "mean_difference": 0.246, "mean_absolute_difference_as_percent_of_the_mean_size": 10.8, "mean_absolute_difference_in_changes_between_members_as_percent_of_their_mean_size": 23.2}, "LDA against r²SCAN+rVV10": {"on_each_member's_sign": {"agree": 9, "disagree": 0}, "on_each_pair's_order": {"agree": 31, "disagree": 1, "too_close_to_tell": 4}, "mean_difference": -0.085, "mean_absolute_difference_as_percent_of_the_mean_size": 4.3, "mean_absolute_difference_in_changes_between_members_as_percent_of_their_mean_size": 25.6}, "one-shot HSE06 against r²SCAN+rVV10": {"on_each_member's_sign": {"agree": 9, "disagree": 0}, "on_each_pair's_order": {"agree": 31, "disagree": 0, "too_close_to_tell": 5}, "mean_difference": 0.203, "mean_absolute_difference_as_percent_of_the_mean_size": 8.9, "mean_absolute_difference_in_changes_between_members_as_percent_of_their_mean_size": 26.3}}}, {"quantity": "the change in the top's vacuum level over the bottom's, with the dopants in the top layer, in eV", "methods_and_checks": [{"for": ["antipolar orthorhombic (Pbca), (001)", "monoclinic (P2₁/c), (-111)", "monoclinic (P2₁/c), (001)", "monoclinic (P2₁/c), (111)", "polar orthorhombic (Pca2₁), (010)", "polar orthorhombic (Pca2₁), (100)", "tetragonal (P4₂/nmc), (101)"], "about": "Single points, in VASP unless another code is named, on r²SCAN+rVV10 structures that the learned potential PET-MAD searched, at 0 K with static nuclei. One-shot HSE06 is HSE06's energy and levels on r²SCAN+rVV10's orbitals, without self-consistency. Each member is in the lowest form that was found to keep its phase and its dopants' depth, and their sites in those needn't be alike. It hasn't been checked against measurements. A search with twice the effort, from another seed, found a lower form, by over 0.05 eV a cell, in 3 of 35 of the dopants' depths that keep their phase. The largest gain was 1.05 eV a cell, or 70% of their mean solution energy. A doped film often has several nearly tied forms, and which is lowest can change the vacuum's step by 1 eV, or as much as its whole size."}, {"for": ["polar orthorhombic (Pca2₁), (001), with 2 × (OH⁻ added on the polarisation's positive face and H⁺ added on its negative one)", "polar orthorhombic (Pca2₁), (111), with 1 × (OH⁻ added on the polarisation's positive face and H⁺ added on its negative one)"], "about": "Single points, in VASP unless another code is named, on r²SCAN+rVV10 structures that the learned potential PET-MAD searched, at 0 K with static nuclei. One-shot HSE06 is HSE06's energy and levels on r²SCAN+rVV10's orbitals, without self-consistency. Each member is in the lowest form that was found to keep its phase and its dopants' depth, and their sites in those needn't be alike. It hasn't been checked against measurements. A search with twice the effort, from another seed, found a lower form, by over 0.05 eV a cell, in 3 of 35 of the dopants' depths that keep their phase. The largest gain was 1.05 eV a cell, or 70% of their mean solution energy. With hydrogen on the faces, the levels depend on which of several nearly tied arrangements is lowest. In 33 of our first 94 watered films with several forms, those within 0.1 eV of each other differed by over 0.5 eV in the vacuum's step, and by up to 1.9 eV, or 30% of an ionisation energy. A doped film often has several nearly tied forms, and which is lowest can change the vacuum's step by 1 eV, or as much as its whole size."}], "members": [{"member": "antipolar orthorhombic (Pbca), (001)", "note": "Its record lists doubts. With the dopants in the second layer, the H has ended at the top face, so the values there include its own segregation. With the dopants in the middle, the bonds of a face's layer change by 0.33 Å, though the film passes our mark, so the values that count from it include that rearrangement. Both faces are grooved, as each outer plane has only half of its cations, in ridges. The layers here are equal groups of cations in order of height, so the top one is the ridge and half of the plane under it, and the second has the rest of that plane and half of the next. The middle has that one's other half, so a dopant there can lie as near a face as one in the second layer. Depths count from halfway up the ridge.", "r²SCAN+rVV10": -1.39, "r²SCAN": -1.39, "PBEsol": -1.31, "LDA": -1.32}, {"member": "monoclinic (P2₁/c), (-111)", "r²SCAN+rVV10": -1.39, "r²SCAN": -1.39, "PBEsol": -1.35, "LDA": -1.37}, {"member": "monoclinic (P2₁/c), (001)", "note": "Its record lists doubts. "}, {"member": "monoclinic (P2₁/c), (111)", "r²SCAN+rVV10": -0.99, "r²SCAN": -0.99, "PBEsol": -0.96, "LDA": -0.99}, {"member": "polar orthorhombic (Pca2₁), (001), with 2 × (OH⁻ added on the polarisation's positive face and H⁺ added on its negative one)", "note": "Its record lists doubts. With the dopants in the middle, the bonds of a face's layer change by 0.60 Å, though the film passes our mark, so the values that count from it include that rearrangement. Its top is the polarisation's negative face.", "r²SCAN+rVV10": -0.48, "r²SCAN": -0.48, "PBEsol": -0.45, "LDA": -0.46}, {"member": "polar orthorhombic (Pca2₁), (010)", "note": "Its record lists doubts.", "r²SCAN+rVV10": -1.95, "r²SCAN": -1.95, "PBEsol": -1.85, "LDA": -1.88}, {"member": "polar orthorhombic (Pca2₁), (100)", "note": "Its record lists doubts. With the dopants in the second layer, the H has ended at the top face, so the values there include its own segregation.", "r²SCAN+rVV10": -1.12, "r²SCAN": -1.12, "PBEsol": -1.08, "LDA": -1.09}, {"member": "polar orthorhombic (Pca2₁), (111), with 1 × (OH⁻ added on the polarisation's positive face and H⁺ added on its negative one)", "note": "Its record lists doubts. Its top is the polarisation's negative face.", "r²SCAN+rVV10": -0.93, "r²SCAN": -0.92, "PBEsol": -0.9, "LDA": -0.93}, {"member": "tetragonal (P4₂/nmc), (101)", "note": "Its record lists doubts.", "r²SCAN+rVV10": -1.29, "r²SCAN": -1.29, "PBEsol": -1.27, "LDA": -1.3}]}, {"quantity": "the segregation energy from the middle to the bottom layer, in eV for each atom of the first-named dopant", "methods_and_checks": ["Single points, in VASP unless another code is named, on r²SCAN+rVV10 structures that the learned potential PET-MAD searched, at 0 K with static nuclei. One-shot HSE06 is HSE06's energy and levels on r²SCAN+rVV10's orbitals, without self-consistency. Each member is in the lowest form that was found to keep its phase and its dopants' depth, and their sites in those needn't be alike. r²SCAN+rVV10's segregation energies, against 4 estimated from annealed surfaces (Y in ZrO2 and Al2O3, Ca in MgO and Mg in Al2O3): 143% off on average (our mark is 50%), and 3 are too large in size; 4 of 4 have the right sign. This missed our marks. Their trends across dopants, and the solution energies, are unchecked. A search with twice the effort, from another seed, found a lower form, by over 0.05 eV a cell, in 3 of 35 of the dopants' depths that keep their phase. The largest gain was 1.05 eV a cell, or 70% of their mean solution energy."], "members": [{"member": "polar orthorhombic (Pca2₁), (001), with 2 × (OH⁻ added on the polarisation's positive face and H⁺ added on its negative one)", "note": "Its record lists doubts. With the dopants in the middle, the bonds of a face's layer change by 0.60 Å, though the film passes our mark, so the values that count from it include that rearrangement. Its top is the polarisation's negative face.", "r²SCAN+rVV10": -1.968, "r²SCAN": -1.937, "PBEsol": -1.564, "LDA": -1.449, "one-shot HSE06": -1.877}, {"member": "polar orthorhombic (Pca2₁), (111), with 1 × (OH⁻ added on the polarisation's positive face and H⁺ added on its negative one)", "note": "Its record lists doubts. Its top is the polarisation's negative face.", "r²SCAN+rVV10": -2.85, "r²SCAN": -2.831, "PBEsol": -2.626, "LDA": -2.74, "one-shot HSE06": -2.89}], "agreement": {"margin": 0.03, "all methods": {"on_each_member's_sign": {"agree": 2, "disagree": 0}, "on_each_pair's_order": {"agree": 1, "disagree": 0}}, "r²SCAN against r²SCAN+rVV10": {"on_each_member's_sign": {"agree": 2, "disagree": 0}, "on_each_pair's_order": {"agree": 1, "disagree": 0}, "mean_difference": 0.025, "mean_absolute_difference_as_percent_of_the_mean_size": 1.0, "mean_absolute_difference_in_changes_between_members_as_percent_of_their_mean_size": 1.4}, "PBEsol against r²SCAN+rVV10": {"on_each_member's_sign": {"agree": 2, "disagree": 0}, "on_each_pair's_order": {"agree": 1, "disagree": 0}, "mean_difference": 0.314, "mean_absolute_difference_as_percent_of_the_mean_size": 13.0, "mean_absolute_difference_in_changes_between_members_as_percent_of_their_mean_size": 20.4}, "LDA against r²SCAN+rVV10": {"on_each_member's_sign": {"agree": 2, "disagree": 0}, "on_each_pair's_order": {"agree": 1, "disagree": 0}, "mean_difference": 0.314, "mean_absolute_difference_as_percent_of_the_mean_size": 13.1, "mean_absolute_difference_in_changes_between_members_as_percent_of_their_mean_size": 46.4}, "one-shot HSE06 against r²SCAN+rVV10": {"on_each_member's_sign": {"agree": 2, "disagree": 0}, "on_each_pair's_order": {"agree": 1, "disagree": 0}, "mean_difference": 0.0255, "mean_absolute_difference_as_percent_of_the_mean_size": 2.7, "mean_absolute_difference_in_changes_between_members_as_percent_of_their_mean_size": 14.9}}}]}